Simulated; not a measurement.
{"formula": "NaGdGeO4", "space_group": "Pnma", "property": "infrared spectrum", "method": {"name": "r²SCAN, from the harmonic vibrations at Γ and the Born charges, with those charges from Berry phases, and with the electronic permittivity in HSE06", "program": "dft", "known_error": "In our tests of r²SCAN on 200 measured infrared and Raman lines of 41 crystals, half of the frequencies were within 1.6% and nine in ten within 7%, soft ones worst, but no intensity was compared with a measurement; none of those tests was on a magnet."}, "notes": ["In our tests HSE06's electronic permittivity was 5% below the measured one in MnO, and 7 to 25% below PBEsol+U's in four oxides.", "By symmetry, the optical modes are 11Ag + 7B1g + 11B2g + 7B3g, seen in Raman spectra alone; 13B1u + 9B2u + 13B3u, seen in infrared spectra alone; and 10Au, seen in neither.", "Only a few kinds of bond are examined in naming a mode's motion, so it may also stretch others.", "The lines are at their harmonic, transverse frequencies. Stability away from Γ wasn't calculated. Intensities are areas, averaged over directions and for a mole of the formula as it's written. A relative one has the largest as 100, and is null where symmetry forbids the line. Brackets give the direction of the field that is absorbed. Only the main shares of the kinetic energy are given.", "The remaining notes are on the crystal's structure and ground state.", "The gap in r²SCAN is typically 20 to 30% too narrow, by our tests.", "r²SCAN can choose the wrong magnetic order, or give one to a crystal that really has none."], "caution": "The crystal's structure or ground state is in some doubt; see the notes after the results.", "structure": {"cell": {"a": 11.53, "b": 6.533, "c": 5.291}, "sites": [["Na", "4a", 0, 0, 0], ["Gd", "4c", 0.2218, 0.25, 0.4998], ["Ge", "4c", 0.4047, 0.25, 0.0596], ["O", "4c", 0.0452, 0.25, 0.3179], ["O", "4c", 0.3922, 0.25, 0.7337], ["O", "8d", 0.1707, 0.5442, 0.7099]], "relaxed_in": "r²SCAN", "starting_structure": "a calculated one from the Materials Project"}, "values": {"infrared_active_lines": 35, "strongest_line_cm-1": 641, "its_intensity_km_per_mol": 583, "total_intensity_km_per_mol": 4147, "highest_polar_longitudinal_frequency_cm-1": 847, "lines": [{"frequency_cm-1": 60, "symmetry": "B3g", "relative_intensity": null, "raman_active": true, "kinetic_energy": "Gd 75%"}, {"frequency_cm-1": 67, "symmetry": "Ag", "relative_intensity": null, "raman_active": true, "kinetic_energy": "Gd 70%, Ge 15%"}, {"frequency_cm-1": 84, "symmetry": "Au", "relative_intensity": null, "raman_active": false, "kinetic_energy": "Gd 29%, Na 28%, Ge 27%"}, {"frequency_cm-1": 104, "symmetry": "Ag", "relative_intensity": null, "raman_active": true, "kinetic_energy": "Gd 68%, Ge 21%"}, {"frequency_cm-1": 106, "symmetry": "B2g", "relative_intensity": null, "raman_active": true, "kinetic_energy": "Gd 74%, Ge 17%"}, {"frequency_cm-1": 107, "symmetry": "B1g", "relative_intensity": null, "raman_active": true, "kinetic_energy": "Gd 54%, Ge 34%"}, {"frequency_cm-1": 112, "symmetry": "B3u (∥ a)", "relative_intensity": 0, "raman_active": false, "kinetic_energy": "Ge 42%, Gd 26%, O 20%", "motion": "shifts GeO₄ groups"}, {"frequency_cm-1": 113, "symmetry": "B2u (∥ b)", "relative_intensity": 4, "raman_active": false, "kinetic_energy": "Na 66%, Gd 21%"}, {"frequency_cm-1": 120, "symmetry": "B1u (∥ c)", "relative_intensity": 0, "raman_active": false, "kinetic_energy": "Gd 82%"}, {"frequency_cm-1": 130, "symmetry": "B2g", "relative_intensity": null, "raman_active": true, "kinetic_energy": "Gd 59%, O 23%, Ge 18%"}, {"frequency_cm-1": 130, "symmetry": "Au", "relative_intensity": null, "raman_active": false, "kinetic_energy": "Na 46%, Ge 27%, O 25%"}, {"frequency_cm-1": 131, "symmetry": "Au", "relative_intensity": null, "raman_active": false, "kinetic_energy": "Gd 43%, Na 39%, O 18%"}, {"frequency_cm-1": 132, "symmetry": "B3u (∥ a)", "relative_intensity": 1, "raman_active": false, "kinetic_energy": "Gd 64%, Na 18%"}, {"frequency_cm-1": 148, "symmetry": "B2u (∥ b)", "relative_intensity": 13, "raman_active": false, "kinetic_energy": "Na 37%, Gd 23%, Ge 22%"}, {"frequency_cm-1": 150, "symmetry": "B1u (∥ c)", "relative_intensity": 5, "raman_active": false, "kinetic_energy": "Gd 44%, Ge 26%, Na 17%"}, {"frequency_cm-1": 151, "symmetry": "B1g", "relative_intensity": null, "raman_active": true, "kinetic_energy": "O 80%, Ge 17%", "motion": "turns GeO₄ groups"}, {"frequency_cm-1": 157, "symmetry": "B3g", "relative_intensity": null, "raman_active": true, "kinetic_energy": "O 78%, Ge 20%", "motion": "turns GeO₄ groups"}, {"frequency_cm-1": 166, "symmetry": "Ag", "relative_intensity": null, "raman_active": true, "kinetic_energy": "Ge 37%, O 37%, Gd 26%", "motion": "shifts GeO₄ groups"}, {"frequency_cm-1": 167, "symmetry": "B3u (∥ a)", "relative_intensity": 9, "raman_active": false, "kinetic_energy": "Na 87%"}, {"frequency_cm-1": 169, "symmetry": "B3g", "relative_intensity": null, "raman_active": true, "kinetic_energy": "O 51%, Ge 32%, Gd 17%"}, {"frequency_cm-1": 169, "symmetry": "B1u (∥ c)", "relative_intensity": 0, "raman_active": false, "kinetic_energy": "Na 94%"}, {"frequency_cm-1": 175, "symmetry": "B1g", "relative_intensity": null, "raman_active": true, "kinetic_energy": "O 50%, Gd 34%, Ge 16%"}, {"frequency_cm-1": 178, "symmetry": "B2g", "relative_intensity": null, "raman_active": true, "kinetic_energy": "Ge 47%, O 32%, Gd 21%", "motion": "shifts GeO₄ groups"}, {"frequency_cm-1": 187, "symmetry": "B2u (∥ b)", "relative_intensity": 0, "raman_active": false, "kinetic_energy": "Na 89%"}, {"frequency_cm-1": 190, "symmetry": "Au", "relative_intensity": null, "raman_active": false, "kinetic_energy": "Na 64%, O 27%"}, {"frequency_cm-1": 192, "symmetry": "B1u (∥ c)", "relative_intensity": 0, "raman_active": false, "kinetic_energy": "Ge 57%, O 23%, Na 15%", "motion": "shifts GeO₄ groups"}, {"frequency_cm-1": 198, "symmetry": "Au", "relative_intensity": null, "raman_active": false, "kinetic_energy": "Na 53%, O 46%"}, {"frequency_cm-1": 198, "symmetry": "B2u (∥ b)", "relative_intensity": 0, "raman_active": false, "kinetic_energy": "O 73%, Na 21%", "motion": "turns GeO₄ groups"}, {"frequency_cm-1": 203, "symmetry": "Ag", "relative_intensity": null, "raman_active": true, "kinetic_energy": "Ge 44%, Gd 30%, O 26%", "motion": "shifts GeO₄ groups"}, {"frequency_cm-1": 220, "symmetry": "B1u (∥ c)", "relative_intensity": 17, "raman_active": false, "kinetic_energy": "Na 59%, O 26%"}, {"frequency_cm-1": 221, "symmetry": "B2g", "relative_intensity": null, "raman_active": true, "kinetic_energy": "Ge 49%, Gd 31%, O 20%"}, {"frequency_cm-1": 224, "symmetry": "B3u (∥ a)", "relative_intensity": 18, "raman_active": false, "kinetic_energy": "Gd 42%, O 25%, Ge 21%"}, {"frequency_cm-1": 233, "symmetry": "B3u (∥ a)", "relative_intensity": 5, "raman_active": false, "kinetic_energy": "Na 68%"}, {"frequency_cm-1": 242, "symmetry": "B3g", "relative_intensity": null, "raman_active": true, "kinetic_energy": "O 97%"}, {"frequency_cm-1": 243, "symmetry": "B2u (∥ b)", "relative_intensity": 13, "raman_active": false, "kinetic_energy": "Na 75%, O 23%"}, {"frequency_cm-1": 248, "symmetry": "Au", "relative_intensity": null, "raman_active": false, "kinetic_energy": "Na 66%, O 26%"}, {"frequency_cm-1": 263, "symmetry": "B3u (∥ a)", "relative_intensity": 12, "raman_active": false, "kinetic_energy": "Na 77%, O 20%"}, {"frequency_cm-1": 270, "symmetry": "B1g", "relative_intensity": null, "raman_active": true, "kinetic_energy": "O 99%", "motion": "bends GeO₄ groups"}, {"frequency_cm-1": 271, "symmetry": "B1u (∥ c)", "relative_intensity": 13, "raman_active": false, "kinetic_energy": "Na 86%"}, {"frequency_cm-1": 274, "symmetry": "B2g", "relative_intensity": null, "raman_active": true, "kinetic_energy": "O 89%", "motion": "turns GeO₄ groups"}, {"frequency_cm-1": 275, "symmetry": "Ag", "relative_intensity": null, "raman_active": true, "kinetic_energy": "O 89%", "motion": "turns GeO₄ groups"}, {"frequency_cm-1": 283, "symmetry": "B2u (∥ b)", "relative_intensity": 7, "raman_active": false, "kinetic_energy": "O 92%", "motion": "turns GeO₄ groups"}, {"frequency_cm-1": 283, "symmetry": "B1u (∥ c)", "relative_intensity": 8, "raman_active": false, "kinetic_energy": "O 70%", "motion": "turns GeO₄ groups"}, {"frequency_cm-1": 294, "symmetry": "B3u (∥ a)", "relative_intensity": 27, "raman_active": false, "kinetic_energy": "O 77%", "motion": "turns GeO₄ groups"}, {"frequency_cm-1": 298, "symmetry": "Au", "relative_intensity": null, "raman_active": false, "kinetic_energy": "O 90%"}, {"frequency_cm-1": 316, "symmetry": "B2u (∥ b)", "relative_intensity": 34, "raman_active": false, "kinetic_energy": "O 73%, Ge 25%", "motion": "bends GeO₄ groups"}, {"frequency_cm-1": 319, "symmetry": "Au", "relative_intensity": null, "raman_active": false, "kinetic_energy": "O 69%, Ge 22%", "motion": "bends GeO₄ groups"}, {"frequency_cm-1": 347, "symmetry": "B3g", "relative_intensity": null, "raman_active": true, "kinetic_energy": "O 94%", "motion": "stretches Gd–O"}, {"frequency_cm-1": 352, "symmetry": "Ag", "relative_intensity": null, "raman_active": true, "kinetic_energy": "O 95%", "motion": "bends GeO₄ groups"}, {"frequency_cm-1": 356, "symmetry": "B3u (∥ a)", "relative_intensity": 49, "raman_active": false, "kinetic_energy": "O 78%, Ge 20%", "motion": "bends GeO₄ groups"}, {"frequency_cm-1": 362, "symmetry": "B1g", "relative_intensity": null, "raman_active": true, "kinetic_energy": "O 84%", "motion": "stretches Gd–O"}, {"frequency_cm-1": 364, "symmetry": "B2g", "relative_intensity": null, "raman_active": true, "kinetic_energy": "O 95%", "motion": "bends GeO₄ groups"}, {"frequency_cm-1": 365, "symmetry": "B2u (∥ b)", "relative_intensity": 66, "raman_active": false, "kinetic_energy": "O 96%", "motion": "bends GeO₄ groups"}, {"frequency_cm-1": 385, "symmetry": "B1u (∥ c)", "relative_intensity": 22, "raman_active": false, "kinetic_energy": "O 90%", "motion": "bends GeO₄ groups"}, {"frequency_cm-1": 387, "symmetry": "Au", "relative_intensity": null, "raman_active": false, "kinetic_energy": "O 99%", "motion": "stretches Gd–O"}, {"frequency_cm-1": 402, "symmetry": "B3g", "relative_intensity": null, "raman_active": true, "kinetic_energy": "O 85%, Ge 15%", "motion": "bends GeO₄ groups"}, {"frequency_cm-1": 410, "symmetry": "Ag", "relative_intensity": null, "raman_active": true, "kinetic_energy": "O 80%, Ge 18%", "motion": "bends GeO₄ groups"}, {"frequency_cm-1": 411, "symmetry": "B1u (∥ c)", "relative_intensity": 0, "raman_active": false, "kinetic_energy": "O 88%", "motion": "bends GeO₄ groups"}, {"frequency_cm-1": 414, "symmetry": "B3u (∥ a)", "relative_intensity": 0, "raman_active": false, "kinetic_energy": "O 78%, Ge 18%", "motion": "bends GeO₄ groups"}, {"frequency_cm-1": 415, "symmetry": "B1g", "relative_intensity": null, "raman_active": true, "kinetic_energy": "O 92%", "motion": "bends GeO₄ groups"}, {"frequency_cm-1": 438, "symmetry": "B2g", "relative_intensity": null, "raman_active": true, "kinetic_energy": "O 79%", "motion": "bends GeO₄ groups"}, {"frequency_cm-1": 445, "symmetry": "B1u (∥ c)", "relative_intensity": 67, "raman_active": false, "kinetic_energy": "O 80%, Ge 18%", "motion": "bends GeO₄ groups"}, {"frequency_cm-1": 447, "symmetry": "Ag", "relative_intensity": null, "raman_active": true, "kinetic_energy": "O 83%, Ge 17%", "motion": "bends GeO₄ groups"}, {"frequency_cm-1": 498, "symmetry": "B3u (∥ a)", "relative_intensity": 25, "raman_active": false, "kinetic_energy": "O 86%", "motion": "bends GeO₄ groups"}, {"frequency_cm-1": 528, "symmetry": "B2g", "relative_intensity": null, "raman_active": true, "kinetic_energy": "O 87%", "motion": "bends GeO₄ groups"}, {"frequency_cm-1": 639, "symmetry": "Au", "relative_intensity": null, "raman_active": false, "kinetic_energy": "O 84%, Ge 16%", "motion": "stretches Ge–O antisymmetrically"}, {"frequency_cm-1": 640, "symmetry": "B1g", "relative_intensity": null, "raman_active": true, "kinetic_energy": "O 83%, Ge 17%", "motion": "stretches Ge–O antisymmetrically"}, {"frequency_cm-1": 641, "symmetry": "B2u (∥ b)", "relative_intensity": 100, "raman_active": false, "kinetic_energy": "O 86%", "motion": "stretches Ge–O antisymmetrically"}, {"frequency_cm-1": 642, "symmetry": "B3g", "relative_intensity": null, "raman_active": true, "kinetic_energy": "O 85%", "motion": "stretches Ge–O antisymmetrically"}, {"frequency_cm-1": 697, "symmetry": "Ag", "relative_intensity": null, "raman_active": true, "kinetic_energy": "O 84%, Ge 16%", "motion": "stretches Ge–O antisymmetrically"}, {"frequency_cm-1": 700, "symmetry": "B2g", "relative_intensity": null, "raman_active": true, "kinetic_energy": "O 84%, Ge 16%", "motion": "stretches Ge–O antisymmetrically"}, {"frequency_cm-1": 725, "symmetry": "B1u (∥ c)", "relative_intensity": 20, "raman_active": false, "kinetic_energy": "O 88%", "motion": "stretches Ge–O"}, {"frequency_cm-1": 725, "symmetry": "B3u (∥ a)", "relative_intensity": 73, "raman_active": false, "kinetic_energy": "O 90%", "motion": "stretches Ge–O"}, {"frequency_cm-1": 753, "symmetry": "Ag", "relative_intensity": null, "raman_active": true, "kinetic_energy": "O 83%, Ge 17%", "motion": "stretches Ge–O antisymmetrically"}, {"frequency_cm-1": 760, "symmetry": "B3u (∥ a)", "relative_intensity": 38, "raman_active": false, "kinetic_energy": "O 84%, Ge 16%", "motion": "stretches Ge–O antisymmetrically"}, {"frequency_cm-1": 767, "symmetry": "B1u (∥ c)", "relative_intensity": 48, "raman_active": false, "kinetic_energy": "O 93%", "motion": "stretches Ge–O"}, {"frequency_cm-1": 772, "symmetry": "B2g", "relative_intensity": null, "raman_active": true, "kinetic_energy": "O 96%", "motion": "stretches Ge–O"}, {"frequency_cm-1": 777, "symmetry": "Ag", "relative_intensity": null, "raman_active": true, "kinetic_energy": "O 97%", "motion": "stretches Ge–O"}, {"frequency_cm-1": 778, "symmetry": "B3u (∥ a)", "relative_intensity": 8, "raman_active": false, "kinetic_energy": "O 94%", "motion": "stretches Ge–O"}, {"frequency_cm-1": 791, "symmetry": "B2g", "relative_intensity": null, "raman_active": true, "kinetic_energy": "O 86%", "motion": "stretches Ge–O antisymmetrically"}, {"frequency_cm-1": 832, "symmetry": "B1u (∥ c)", "relative_intensity": 7, "raman_active": false, "kinetic_energy": "O 83%, Ge 17%", "motion": "stretches Ge–O antisymmetrically"}]}, "ground_state": {"method": "r²SCAN", "program": "dft", "energy_above_hull_meV_per_atom": 0, "magnetic_order": "antiferromagnetic", "kind_of_order_is_decided_in_this_method": false}, "notes_on_the_results": {"notes": ["The Born charges, as means over directions and each element's atoms, are 1.07 for Na, 3.86 for Gd, 3.11 for Ge and −2.01 for O. A line's dipole needn't follow from the mean Born charges, since their principal values run from −3.20 to −1.25 for O.", "The remaining notes are on the crystal's structure and ground state.", "The magnetic order is undecided, since the lowest states are too close to rank with confidence.", "The gap depends on the order: in r²SCAN and on the same k-points, another state, with a net moment of 3.5 μB per formula unit, has a gap that is 0.08 eV narrower."]}, "run_times": {"this_property": ["r²SCAN finite-difference Γ-point phonons with their ground state (28 atoms, 24 k-points, spin-polarised): 8.3 min on 16 vCPUs (AMD EPYC).", "r²SCAN single point with Berry-phase polarisation, 26 runs (28 atoms, 40 k-points, spin-polarised): 16 to 53 s each on 16 vCPUs, summing to 11 min.", "HSE06 single point (28 atoms, 8 k-points, spin-polarised): 56 s on 16 vCPUs (Intel Xeon).", "HSE06 DFPT permittivity and Born charges with their ground state (28 atoms, 8 k-points, further k-points of its own for the field's response, spin-polarised): 4.1 min on 32 vCPUs (AMD EPYC).", "Together these used 7.6 vCPU-hours."]}}